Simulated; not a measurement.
{"film": "amorphous InGaZnO₄ (cooled at 3 K/ps)", "defect": "one F in place of an O", "series": "F atoms in place of O in amorphous InGaZnO₄ (cooled at 3 K/ps), from site to site", "method": "Plane-wave PAW DFT in our DFT code, at the one k-point (¼, ¼, ¼) and at the film's own fixed lattice. r²SCAN found the structures, with the middle of a smooth cutoff at 330 eV in the searches and then at 540 eV. HSE06, DD-PBE0 and HISS are single points at those structures, at 510 eV. DD-PBE0 has 1/ε∞ = 0.275 of exact exchange, by the film's calculated ε∞, and HISS is a double range-separated hybrid. An even number of electrons was relaxed without spin, and then tested for a lower magnetic state in r²SCAN, but not in the hybrids. \"HSE06, relaxed\" is no single point, but has each structure converged again in HSE06. At each charge DFT relaxed starting structures about the site. Where a first round of those gave a form of the wanted sort, with an even number of electrons, a learned potential proposed more. The lowest form of that sort was taken, which needn't be the lowest in the cell. Where hops were searched, it then settled, step by step, into any lower minimum that it reaches with its charge kept, either over less than 0.2 eV or, if that minimum is no hop away, by a way no higher than its lowest hop. The film wasn't annealed about it. At +1 it's the ion F⁻ at the chosen O's site, or within 2.5 Å of it. At −1, r²SCAN searched for a form that traps two further electrons on metals, of which one lies within 4.2 Å of that site or of the ion. Where there is none, or the level (+1/−1) lies over the conduction edge, it's a shallow donor as far as this search shows, and any such trap is at most metastable. Its starts had the ion at or beside its site, so that form and level are for an ion that has had no time to diffuse away. Parting into a neutral vacancy and a distant ion is often lower, and is estimated apart, where both were calculated. That adds the vacancy's formation energy to that of the added ion that is its cell's lowest in r²SCAN, with no interaction or barrier. Charge 0 wasn't searched, since all three traps of one electron that we tested gave it to the band in a larger cell. A formation energy has the Fermi level at the same method's conduction edge, counts F from ½F₂ and O from ½O₂ at rest, and has Kumagai and Oba's correction for a charge's images. A level (q/q′) is the Fermi level at which those charges' lowest forms tie. Unless they say otherwise, levels are counted from the same method's conduction edge in the perfect cell, with its atoms at rest, so a positive one is in the band. The valence edge is that cell's highest filled level, and a level under it means that the holes would rather be in the band. Two charges' forms may lie at different places, and what is calculated from both then includes the energy of that move. The edges are from a 2×2×2 mesh through Γ. Electrons that spread over more than a quarter of the atoms are the band's, and give no value. Atoms' charges and spins, lengths and harmonic wavenumbers are r²SCAN's, the last with all but the defect's own atoms held. A free energy adds the ideal gases, those atoms' modes and an O₂'s spin states, less the chosen O's three modes for each O of the film that those atoms include or replace, and no other change in the film's vibrations or edges. To see whether the glass itself had relaxed, each of r²SCAN's forms was undone and relaxed, which can miss a gain. A form one hop away wasn't, and may include one. It's the end of a hop that was recorded, and others may end lower. In, Ga and Zn count as bonded to O, F or N within 2.65, 2.35 and 2.5 Å, and to Cl within 0.35 more. Two anions are bonded within 2.1 Å, or 2.3 with Cl. A metal's count of O leaves out an added O₂. Its bond to O is broken or made if it passes that length by 0.15 Å on both sides. Coordinates are in Å from the middle of the defect's anions, or from the O that has most of a lone hole, as are a form's distances to the chosen site and to other forms. The film's change leaves out any atom that is added or taken out, with its bonds.", "film's_making": "The film is modelled by 8 cubic, periodic and stoichiometric cells of 168 atoms, with no surface and no hydrogen of their own. A learned potential cooled each from a melt, at 3 K/ps from 1,900 to 700 K, at no pressure. r²SCAN relaxed the cells to zero pressure, though a cube keeps a shear stress of about 1 GPa, and aged them: it put a vacancy (neutral, and +2) or a proton at each O, or a hydride beside each metal atom, relaxed, undid that and relaxed again, and kept any form that was over 0.04 eV lower with no O–O or metal–metal bond. A wider search can still find lower ones. A sputtered or ALD film isn't made so, and its structure may differ.", "known_errors": "At 30 sites of ten such defects in three compositions, r²SCAN's search was repeated with up to twice the starts and other random shakes. Of their 55 forms, 51 kept their energy within 0.05 eV. The other four differed by 0.3 to 0.5 eV (20 to 35% of r²SCAN's mean gap), two each way, so a search can miss a lower form. The two that fell were among the five traps beside F or Cl, so the level (+1/−1) may well be too high, there by 0.15 eV. In cells four times as large, relaxed again in r²SCAN at the lower cutoff and with no new search, 55 formation energies moved by 0.13 eV, and 39 levels by 0.12 (root mean squares; both about 9% of that gap). Those of charged added O, of two holes and of two trapped electrons moved by up to 0.5. At the same structures, 16 r²SCAN levels differed in VASP by 0.04 eV, and 47 formation energies by 0.08 (root mean squares; 3 and 6% of that gap). From each method's conduction edge, 27 two-electron levels of added O, and of N, F or Cl in an O's place, lay on average 0.60 eV higher in r²SCAN than in the RPA with G₀W₀'s edge, and 0.42 higher in HSE06 (20 and 14% of G₀W₀'s gap). DD-PBE0's and HISS's differed from the RPA's by 2 and 4% of it (root mean squares).", "lab_check": "No energy or level of this defect in an amorphous film was compared with a measurement, so those and their trends with composition are unchecked. In crystals, the enthalpies of making ZnF₂ and GaF₃ from their metals' oxides and F₂, with O₂ given off, were compared with measured ones, at 298 K and with r²SCAN's harmonic modes. HSE06's were 2.5% off (0.05 eV for each F; a root mean square), within our bar of 0.2 eV, r²SCAN's and DD-PBE0's 3%, and HISS's 6%. In crystalline In₂O₃ and ZnO, r²SCAN's search found no form that traps further electrons. That agrees with measured films of In₂O₃ and (Mg,Zn)O, in which F is a shallow donor, though most of their F gives no carrier. HSE06's gap of amorphous InGaZnO₄ is 21% under measured ones, and DD-PBE0's and HISS's are 8 to 9% over.", "cell": {"atoms": "In24 Ga24 Zn24 O96", "side_Å": 12.9, "film's_density_g/cm³": 5.88}, "site": "cell 7, site 75 (In3), an O that was chosen at random, apart from its cell's others", "that_O_in_the_perfect_film": {"its_metals_(and_how_many_O_each_has)": "In at 2.06 Å (5 O), In at 2.09 Å (6 O), In at 2.10 Å (6 O)", "Bader_charge_e": -1.28, "electron's_potential_energy_over_the_mean_at_O_eV": 0.42, "atoms_within_3.5_Å_of_it_xyz": "O 0.00 0.00 0.00; In 0.88 0.59 1.77; In -1.67 1.25 0.06; In 0.13 -1.90 -0.88; Zn 2.51 0.36 -1.15; O 2.71 0.41 0.89; O -0.65 2.31 1.66; O -2.73 -0.25 -1.04; O 2.10 -1.50 -1.53; O -2.39 -0.13 1.90; O 1.82 2.19 -1.25; O 0.12 -1.10 2.95; O -1.73 -2.64 -0.11; O -1.35 2.43 -1.62; O 1.20 -2.91 0.84; Ga -2.96 -1.58 0.74"}, "cell's_gap_eV": {"r²SCAN": 1.55, "HSE06": 2.64, "DD-PBE0": 3.58, "HISS": 3.56, "HSE06, relaxed": 2.7}, "calculated_static_permittivity_in_the_correction": 12.8, "charges": [{"charge": "+1", "starting_structures": "24", "it_is": "a fluoride ion", "its_anions": [{"atom": "F", "its_metals_(and_how_many_O_each_has)": "In at 2.21 Å (4 O), In at 2.22 Å (5 O), In at 2.23 Å (5 O)", "Bader_charge_e": -0.79}], "from_the_chosen_site_Å": 0.04, "film's_change": {"furthest_move": "O by 0.17 Å"}, "atoms_within_3.5_Å_xyz": "F 0.00 0.00 0.00; In 0.93 0.75 1.85; In -1.75 1.36 0.12; In 0.18 -2.00 -0.97; Zn 2.57 0.39 -1.15; O 2.68 0.37 0.91; O -2.66 -0.20 -1.02; O -0.59 2.31 1.65; O 2.10 -1.46 -1.54; O -2.35 -0.06 1.84; O 0.13 -1.00 2.84; O 1.77 2.17 -1.12; O -1.68 -2.58 -0.13; O -1.33 2.46 -1.56; O 1.22 -2.88 0.80; Ga -2.94 -1.53 0.71", "its_own_atoms'_wavenumbers_cm⁻¹": [354, 321, 190], "formation_energy_eV": {"r²SCAN": -1.11, "HSE06": -0.89, "DD-PBE0": -0.5, "HISS": -0.56, "HSE06, relaxed": -0.84}, "of_which_the_images'_correction_in_r²SCAN_eV": 0.13, "to_add_for_a_free_energy_eV": {"against": "1 bar of F₂ and 0.2 bar of O₂", "100 °C": -0.06, "250 °C": -0.09, "400 °C": -0.11}}, {"charge": "−1", "starting_structures": "45, of which 31 shared their charge with a band, or had no bond to hold it", "it_is": "a fluoride ion, with two electrons trapped near it", "its_anions": [{"atom": "F", "its_metals_(and_how_many_O_each_has)": "In at 2.16 Å (5 O), In at 2.19 Å (5 O), In at 2.47 Å (3 O)", "Bader_charge_e": -0.81}], "trapped_electrons": {"of_the_highest_filled_level": "In with 3 O has 30% (and gains 0.85 e), Ga with 4 O has 9% (and gains 0.22 e)", "closest_of_those_metals": "In–Ga at 2.75 Å, against 3.15 in the perfect film"}, "from_the_chosen_site_Å": 0.23, "film's_change": {"furthest_move": "O by 1.58 Å", "move_over_0.5_Å": "1 O and 1 Zn", "bonds_broken": "1 In–O and 1 Zn–O", "bonds_made": "1 Zn–O"}, "atoms_within_3.5_Å_xyz": "F 0.00 0.00 0.00; In 0.13 -2.04 -0.69; In -1.73 1.27 0.42; In 0.84 0.42 2.28; Zn 2.53 0.33 -0.84; O -2.70 -0.25 -0.79; O 2.08 -1.53 -1.25; O 2.60 0.46 1.18; O 1.82 2.15 -1.00; O -1.37 2.42 -1.23; O -0.67 2.35 1.88; O -2.37 -0.16 2.07; O -1.74 -2.65 0.09; O 1.11 -2.93 1.10; Ga 0.34 2.99 -1.65; O -0.81 -2.11 -2.63", "its_own_atoms'_wavenumbers_cm⁻¹": [379, 257, 174], "trapped_electrons'_Kohn–Sham_level_from_the_conduction_edge_eV": {"r²SCAN": -0.44, "HSE06": -1.03, "DD-PBE0": -1.87, "HISS": -1.52, "HSE06, relaxed": -1.14}, "formation_energy_eV": {"r²SCAN": -0.05, "HSE06": -0.27, "DD-PBE0": -0.66, "HISS": -0.46, "HSE06, relaxed": -0.31}, "of_which_the_images'_correction_in_r²SCAN_eV": 0.08, "to_add_for_a_free_energy_eV": {"against": "1 bar of F₂ and 0.2 bar of O₂", "100 °C": -0.07}}], "between_the_charges'_forms_in_r²SCAN_Å": {"+1 and −1": 0.2}, "levels_from_the_conduction_edge_eV": {"(+1/−1)": {"r²SCAN": 0.53, "HSE06": 0.31, "DD-PBE0": -0.08, "HISS": 0.05, "HSE06, relaxed": 0.27}}, "stablest_of_these_charges_at_the_conduction_edge,_before_any_hop": {"r²SCAN": "+1", "HSE06": "+1", "DD-PBE0": "−1", "HISS": "+1", "HSE06, relaxed": "+1"}, "those_methods_agree_on_it": false, "formation_energy_of_this_site's_bare_vacancy,_before_any_settling_elsewhere,_by_charge_eV": {"+2": {"r²SCAN": 3.92, "HSE06": 4.17, "DD-PBE0": 5.04, "HISS": 5.35, "HSE06, relaxed": 4.23}, "0": {"r²SCAN": 3.6, "HSE06": 3.36, "DD-PBE0": 3.43, "HISS": 3.83, "HSE06, relaxed": 3.35}}, "energy_of_filling_it_from_½F₂,_with_electrons_at_the_conduction_edge_eV": {"from charge 0 to +1": {"r²SCAN": -4.71, "HSE06": -4.25, "DD-PBE0": -3.93, "HISS": -4.39, "HSE06, relaxed": -4.19}, "from charge +2 to +1": {"r²SCAN": -5.03, "HSE06": -5.06, "DD-PBE0": -5.55, "HISS": -5.91, "HSE06, relaxed": -5.07}}, "if_it_parts_into_that_vacancy_and_a_distant_ion": {"added_ions_compared_in_this_cell": 2, "formation_energy_of_the_lowest_at_−1_eV": {"r²SCAN": -3.45, "HSE06": -3.36, "DD-PBE0": -3.79, "HISS": -3.95, "HSE06, relaxed": -3.37}, "its_sum_with_the_neutral_vacancy's_eV": {"r²SCAN": 0.15, "HSE06": 0.0, "DD-PBE0": -0.37, "HISS": -0.12, "HSE06, relaxed": -0.02}, "that_sum_over_the_searched_form_at_−1_eV": {"r²SCAN": 0.2, "HSE06": 0.27, "DD-PBE0": 0.29, "HISS": 0.34, "HSE06, relaxed": 0.29}, "level_(+1/−1)_with_that_sum,_from_the_conduction_edge_eV": {"r²SCAN": 0.63, "HSE06": 0.44, "DD-PBE0": 0.07, "HISS": 0.22, "HSE06, relaxed": 0.41}}, "notes": ["At charge −1, in r²SCAN, the highest filled level lies within 0.55 eV of the conduction edge, so in a larger cell the band may take its electrons.", "In r²SCAN, HSE06, HISS and relaxed HSE06 it's a shallow donor here, unless the ion can leave its site behind, and this form at −1 is at most metastable."], "note_on_the_runs": "A run of rough relaxations has up to four, with the time of all and the steps of the longest.", "run_times": ["rough r²SCAN relaxations of a search, in our DFT code, 30 runs (168 atoms): 67 to 2,137 s each on 4 vCPUs (AMD EPYC, Intel Xeon).", "relaxations with a learned potential, and not DFT (168 atoms): 6 s on one shared H100.", "r²SCAN relaxation and single point, in our DFT code, 3 runs (168 atoms): 175 to 401 s each on 8 vCPUs (AMD EPYC, Intel Xeon).", "single points in HSE06, DD-PBE0, HISS, with the search for lower states, in our DFT code, 2 runs (168 atoms): 42 to 61 s each on one H100.", "HSE06 relaxation and single point, in our DFT code, 2 runs (168 atoms): 24 to 25 s each on one H100.", "r²SCAN force constants by finite differences, in our DFT code, 3 runs (168 atoms): 209 to 471 s each on 8 vCPUs (AMD EPYC, Intel Xeon).", "the molecule F₂ in each method, with its modes, in our DFT code (2 atoms): 213 s on 8 vCPUs (Intel Xeon).", "the molecule O₂ in each method, in our DFT code (2 atoms): 256 s on 8 vCPUs (AMD EPYC).", "rough r²SCAN relaxations of a search, in our DFT code (168 atoms): 84 s on 8 vCPUs (AMD EPYC).", "single points in HSE06, DD-PBE0, HISS, with the search for lower states, in our DFT code (168 atoms): 48 s on one H200.", "HSE06 relaxation and single point, in our DFT code (168 atoms): 33 s on one H200.", "single points in r²SCAN, HSE06, DD-PBE0, HISS, with the search for lower states, in our DFT code (168 atoms): 124 s on one H200.", "single points in HSE06, with the search for lower states, in our DFT code (168 atoms): 36 s on one H200."]}